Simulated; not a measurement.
{"material": "amorphous Hf₅₃Al₃₉Ta₈ oxide", "family": "amorphous high-κ oxides", "design": {"base": "Hf", "second": "Ta", "second_percent": 8, "third": "Al", "third_percent": 39, "fourth": null, "fourth_percent": 0, "nitrogen": 0}, "nominal_atomic_percent": {"Al": 13.71, "Hf": 18.63, "O": 64.85, "Ta": 2.81}, "method": "One cell of this glass, which learned potentials quenched from the melt and DFT then relaxed. One cell's values scatter about the glass's. Springs kept the hot anions from pairing. So fast a quench leaves more disorder than a real glass has, and the composition may really crystallise or unmix. VASP then calculated the cells in r²SCAN+rVV10 at one k-point, without spin. A cell counts as relaxed if no force is over 0.15 eV/Å. A learned potential proposes how the ions follow a strain or a field, and directions in which it slides are pinned. That can leave one cell's modulus a fifth too high. The moduli are Voigt's averages, an upper bound. Neighbours are counted within 1.32 times the cation's usual distance to its three nearest anions, and their means are over the cations. The mean bond length averages each kind of bond's median. The formation energy is from the elements' crystals and molecules, whose runs had their own cutoff and k-meshes, with no correction. The electrons' responses are plain r²SCAN's. The spectrum is of independent electrons on a finer mesh, with the empty bands raised by HSE06's shift. Tauc's line is fitted where α is 30,000 to 200,000 per cm, and no gap is given where it ends well below the cells' lowest transitions. The index is at 633 nm, from ε∞ in a finite field, with that spectrum's dispersion.", "check_against_measurements": {"summary": "Against measurements on dense films and bulk glasses of oxides and oxynitrides, this method's mean error, and its root-mean-square error in a change, were: density 1% low and 5% (45 cases); Young's modulus 18% low and 21% (29 cases); index 1% high and 3% (34 cases); dielectric constant κ 3% low and 37% (76 cases); Tauc gap 13% low and 23% (31 cases, and 1 with no value). Over amorphous materials of all sorts, they were 1% high and 2% for 50 bond lengths, and 1% high and 13% for 53 coordination numbers. No formation energy or thermal conductivity was compared.", "properties": {"density": {"bar": "met", "least_change_taken_as_resolved": "12%"}, "Young's modulus": {"bar": "missed, with an error in a change of 21% (23% among films), against a bar of 11% and 64% for predicting no change", "least_change_taken_as_resolved": "26%"}, "refractive index": {"bar": "missed, with an error in a change of 4.1% among films, against a bar of 3.5% and 19% for predicting no change", "least_change_taken_as_resolved": "7%"}, "dielectric constant κ": {"bar": "missed, with an error in a change of 37% (45% among films), against a bar of 15% and 90% for predicting no change", "least_change_taken_as_resolved": "57%"}, "Tauc gap": {"bar": "missed, with an error in a change of 23%, against a bar of 9% and 39% for predicting no change", "least_change_taken_as_resolved": "26%"}, "mean bond length": {"bar": "missed, with an error in a change of 2.7% among films, against a bar of 2% and 22% for predicting no change", "least_change_taken_as_resolved": "4%"}, "mean coordination number": {"bar": "missed, with an error in a change of 13% (15% among films), against a bar of 10% and 69% for predicting no change", "least_change_taken_as_resolved": "17%"}}}, "atoms_in_the_cell": {"Al": 14, "Hf": 18, "O": 62, "Ta": 2}, "density_g_per_cm3": 7.28, "youngs_modulus_gpa": 156.646, "mean_coordination": 5.912, "mean_bond_length_angstrom": 2.014, "formation_energy_ev_per_atom": -3.495, "bulk_modulus_gpa": 136.339, "shear_modulus_gpa": 59.856, "failures": [], "structure_from_the_learned_potential": {"cubic_cell_side_angstrom": 10.438, "positions_angstrom": {"Al": [[2.077, 1.263, 8.881], [0.891, 0.919, 0.719], [8.059, 7.981, 9.385], [5.803, 5.344, 5.276], [7.696, 5.185, 7.806], [2.323, 3.208, 7.043], [4.195, 8.121, 2.333], [1.564, 9.633, 3.084], [3.986, 4.611, 2.644], [9.847, 8.407, 6.877], [4.867, 2.538, 5.188], [10.177, 7.148, 4.098], [3.403, 2.851, 0.348], [3.255, 6.435, 0.423]], "Hf": [[4.591, 10.057, 4.603], [4.901, 6.534, 8.274], [0.738, 5.994, 8.996], [5.067, 2.699, 8.206], [9.25, 2.767, 9.937], [0.176, 1.089, 5.963], [7.317, 8.225, 4.261], [8.999, 1.963, 2.524], [7.08, 10.406, 7.486], [8.021, 2.725, 5.555], [6.367, 4.697, 0.041], [2.146, 2.366, 3.657], [8.011, 5.048, 2.777], [10.114, 7.936, 1.342], [5.885, 2.145, 2.134], [4.467, 9.804, 9.798], [2.46, 8.61, 7.431], [0.856, 4.698, 1.602]], "O": [[4.828, 4.17, 4.336], [0.871, 8.092, 3.228], [6.224, 2.069, 6.444], [8.572, 9.025, 0.427], [9.086, 7.852, 5.383], [4.915, 6.364, 6.326], [0.287, 4.266, 10.05], [8.728, 8.132, 2.906], [1.347, 6.568, 0.682], [9.561, 2.965, 6.825], [7.49, 2.471, 0.802], [6.595, 9.311, 9.525], [6.362, 9.472, 5.696], [9.383, 3.783, 1.669], [3.815, 6.405, 2.314], [2.554, 9.988, 8.828], [7.111, 4.555, 6.214], [9.167, 4.487, 4.635], [5.59, 8.658, 3.289], [9.428, 5.603, 7.431], [5.202, 0.682, 8.327], [0.738, 7.519, 7.641], [8.498, 8.893, 7.888], [2.7, 1.169, 0.245], [0.487, 1.59, 9.514], [0.874, 9.716, 1.398], [9.969, 6.041, 2.596], [5.673, 1.362, 3.991], [9.484, 1.818, 4.392], [3.84, 8.316, 0.611], [3.336, 9.147, 5.799], [2.802, 6.598, 8.934], [1.422, 4.646, 7.49], [7.042, 6.686, 8.608], [7.93, 1.14, 9.099], [7.45, 3.095, 3.427], [5.753, 4.299, 1.982], [0.733, 6.187, 5.181], [4.938, 6.054, 10.306], [4.466, 8.475, 8.224], [9.63, 7.108, 9.871], [1.313, 3.164, 5.381], [3.069, 2.808, 8.846], [1.155, 0.549, 4.116], [7.555, 0.514, 2.354], [2.879, 4.523, 0.725], [5.58, 0.442, 0.814], [9.456, 1.008, 0.791], [2.156, 4.366, 3.146], [5.125, 2.918, 10.327], [1.718, 1.553, 7.188], [7.994, 4.1, 9.182], [3.488, 1.435, 4.858], [0.9, 2.231, 2.002], [4.004, 3.301, 6.591], [5.746, 4.574, 8.38], [3.808, 2.627, 2.249], [6.867, 6.264, 4.119], [8.546, 0.724, 6.37], [7.616, 5.881, 1.071], [3.304, 9.505, 3.049], [0.599, 9.67, 6.565]], "Ta": [[0.026, 4.708, 6.027], [7.529, 0.225, 0.374]]}}, "structure_relaxed_by_dft": {"cubic_cell_side_angstrom": 10.409, "positions_angstrom": {"Al": [[2.071, 1.262, 8.85], [0.879, 0.909, 0.705], [8.029, 7.956, 9.377], [5.773, 5.337, 5.26], [7.663, 5.178, 7.782], [2.321, 3.207, 7.02], [4.186, 8.1, 2.32], [1.57, 9.6, 3.064], [3.972, 4.604, 2.642], [9.821, 8.384, 6.871], [4.855, 2.533, 5.181], [10.154, 7.128, 4.088], [3.404, 2.84, 0.346], [3.244, 6.409, 0.431]], "Hf": [[4.591, 10.029, 4.576], [4.863, 6.515, 8.251], [0.74, 5.972, 8.979], [5.064, 2.693, 8.189], [9.22, 2.757, 9.895], [0.174, 1.092, 5.949], [7.304, 8.209, 4.253], [8.986, 1.951, 2.516], [7.052, 10.364, 7.47], [7.995, 2.71, 5.536], [6.357, 4.706, 0.041], [2.148, 2.356, 3.646], [7.982, 5.036, 2.78], [10.091, 7.902, 1.334], [5.876, 2.138, 2.132], [4.428, 9.784, 9.773], [2.443, 8.597, 7.383], [0.847, 4.666, 1.601]], "O": [[4.815, 4.154, 4.318], [0.887, 8.057, 3.213], [6.204, 2.06, 6.432], [8.532, 8.988, 0.449], [9.063, 7.831, 5.379], [4.873, 6.361, 6.295], [0.286, 4.244, 10.016], [8.717, 8.097, 2.906], [1.34, 6.534, 0.686], [9.537, 2.954, 6.818], [7.476, 2.437, 0.803], [6.565, 9.28, 9.499], [6.344, 9.447, 5.679], [9.342, 3.768, 1.653], [3.807, 6.388, 2.313], [2.532, 9.963, 8.795], [7.083, 4.541, 6.194], [9.135, 4.477, 4.62], [5.582, 8.625, 3.271], [9.394, 5.589, 7.415], [5.176, 0.676, 8.303], [0.74, 7.497, 7.63], [8.476, 8.873, 7.883], [2.695, 1.159, 0.24], [0.477, 1.577, 9.473], [0.871, 9.682, 1.382], [9.943, 6.01, 2.597], [5.666, 1.362, 3.991], [9.478, 1.838, 4.384], [3.81, 8.286, 0.602], [3.316, 9.136, 5.752], [2.799, 6.541, 8.927], [1.422, 4.636, 7.475], [7.017, 6.672, 8.59], [7.886, 1.142, 9.067], [7.435, 3.083, 3.419], [5.749, 4.292, 1.978], [0.748, 6.18, 5.175], [4.927, 6.051, 10.287], [4.437, 8.46, 8.192], [9.605, 7.094, 9.844], [1.312, 3.163, 5.369], [3.066, 2.805, 8.827], [1.148, 0.544, 4.085], [7.53, 0.508, 2.363], [2.88, 4.506, 0.739], [5.556, 0.441, 0.81], [9.427, 0.992, 0.781], [2.147, 4.355, 3.149], [5.124, 2.912, 10.298], [1.724, 1.552, 7.161], [7.964, 4.091, 9.155], [3.476, 1.432, 4.849], [0.901, 2.232, 1.978], [3.998, 3.296, 6.576], [5.728, 4.576, 8.351], [3.796, 2.609, 2.239], [6.848, 6.245, 4.114], [8.522, 0.719, 6.345], [7.613, 5.886, 1.065], [3.31, 9.503, 3.009], [0.602, 9.644, 6.549]], "Ta": [[0.029, 4.702, 6.012], [7.499, 0.219, 0.373]]}}, "run_times": ["melt and quench on the learned potential PET-MAD-S 1.6 (with VASP's single points, to correct its pressure), 6 runs (96 to 99 atoms): 7,318 to 7,772 s each on 4 vCPUs (AMD EPYC).", "r²SCAN+rVV10 relaxation in VASP, 6 runs (96 to 99 atoms): 387 to 866 s each on 16 vCPUs (AMD EPYC, Intel Xeon).", "r²SCAN response to a field in VASP, 4 runs (97 to 99 atoms): 1,271 to 2,284 s each on 16 vCPUs (AMD EPYC).", "r²SCAN+rVV10 force constants in VASP, 4 runs (97 to 99 atoms): 523 to 654 s each on 16 vCPUs (AMD EPYC).", "r²SCAN+rVV10 elastic constants in VASP, 6 runs (96 to 99 atoms): 820 to 1,415 s each on 16 vCPUs (AMD EPYC, Intel Xeon).", "HSE06 levels in VASP, 4 runs (97 to 99 atoms): 183 to 294 s each on 16 vCPUs (AMD EPYC).", "r²SCAN optical spectrum in VASP, 4 runs (97 to 99 atoms): 553 to 834 s each on 16 vCPUs (AMD EPYC)."]}